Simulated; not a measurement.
{"formula": "Na4Ba3P4", "space_group": "Immm", "property": "band gap", "method": {"name": "HSE06, without phonons or spin–orbit coupling, but for the values that name the coupling", "program": "dft", "known_error": "In our tests on 27 semiconductors to which it gave under 1 eV, HSE06 missed the measured gap by 0.2 eV on average."}, "notes": ["HSE06's band edges were sought on its k-mesh, at points where the ground state's bands lie at or near their edges, and where its own levels pointed to a narrower gap. So a place that symmetry doesn't fix is usually taken from those bands, and is only rough.", "Coordinates of k are in the reciprocal axes of the conventional cell."], "structure": {"cell": {"a": 4.813, "b": 7.409, "c": 15.85}, "sites": [["Na", "8l", 0, 0.2987, 0.3246], ["Ba", "2a", 0, 0, 0], ["Ba", "4j", 0.5, 0, 0.373], ["P", "4h", 0, 0.1534, 0.5], ["P", "4i", 0, 0, 0.2077]], "relaxed_in": "r²SCAN+rVV10", "starting_structure": "a calculated one from the Open Quantum Materials Database"}, "values": {"band_gap_eV": 0.91, "gap_type": "indirect", "valence_top_at": "zone-boundary point k = (0, 0, 1)", "conduction_bottom_at": "zone-boundary point k = (0, 0.5, 0.5)", "least_direct_gap_eV": 1.07, "least_direct_gap_at": "near k = (0, 0.47, 0)", "band_gap_with_spin_orbit_eV": 0.91}, "ground_state": {"method": "r²SCAN+rVV10", "program": "dft", "energy_above_hull_meV_per_atom": 0, "band_gap_eV": 0.5, "magnetic_order": "none"}, "notes_on_the_results": {"notes": ["Spin–orbit coupling doesn't change the gap in r²SCAN on this structure, and so is taken not to change HSE06's."]}, "run_times": {"this_property": ["HSE06 single point with band energies (11 atoms, 48 k-points, bands at 3 k-points): 15 s on 16 vCPUs (AMD EPYC).", "r²SCAN single point, 2 runs (11 atoms): 8 s (45 k-points) and 12 s (135 k-points) on 4 vCPUs (Intel Xeon).", "r²SCAN single point with band energies (11 atoms, 96 k-points, bands at 79 k-points): 7 s on 16 vCPUs (AMD EPYC).", "r²SCAN single point with band energies (11 atoms, 96 k-points, bands at 16 k-points): 13 s on 4 vCPUs (Intel Xeon).", "r²SCAN+SOC single point with band energies (11 atoms, 48 k-points, with a search for the band edges over many further k-points): 31 s on 16 vCPUs (Intel Xeon).", "Together these used 16 vCPU-minutes.", "Of these, the runs added for a study of the band edges with spin–orbit coupling (methods run: r²SCAN, r²SCAN+SOC) used 12 vCPU-minutes.", "A calculation may also rest on runs that weren't added for it."]}}